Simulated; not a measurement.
{"formula": "Sc3Sb2Te", "space_group": "P6_3/mmc", "property": "relaxed structure and formation energy", "method": {"name": "r²SCAN+rVV10", "program": "our DFT code", "known_error": "On compounds with a large volume per atom in our tests, it missed measured formation enthalpies by 0.06 eV per atom and volumes by 1.7% on average. Its competing phases and elements may have used any of our builds. Put on one zero, their energies agreed within 0.13 meV per atom in nine of ten, but about one magnetic run in fifty ended in another state."}, "notes": ["A learned potential took the relaxation's first steps, and DFT finished it. No distortion of lower symmetry was looked for, except any that an order of spins or orbitals brings, so the crystal may be unstable against one.", "The values with spin–orbit coupling rest on a further run, with no atom moved. All the others leave it out.", "The hull is built from a list of measured and predicted phases of these elements, in the same method. Most of those were relaxed by a learned potential and then loosely by DFT, which in a few left the potential's cell as it was.", "In our tests the cohesive energies of 22 transition metals missed by 0.4 eV per atom on average, and a compound carries its elements' errors in proportion.", "The states at the Fermi level are averaged over about 0.1 eV.", "A label such as Sc1 counts that element's sites, in the structure's order.", "The formation energy is relative to hcp Sc (ferromagnetic in r²SCAN+rVV10, unlike the real metal; the moments lower that metal by about 40 meV per Sc atom), rhombohedral Sb and trigonal Te."], "structure": {"cell": {"a": 4.152, "c": 20.275}, "sites": [["Sc", "2a", 0, 0, 0], ["Sc", "4f", "1/3", "2/3", 0.16], ["Sb", "4f", "1/3", "2/3", 0.5824], ["Te", "2b", 0, 0, 0.25]], "relaxed_in": "r²SCAN+rVV10", "before_relaxation": {"source": "a guess, made by putting other elements into another crystal's structure, and relaxing or resizing it with learned potentials", "space_group": "P6_3/mmc", "cell": {"a": 4.162, "c": 20.539}, "sites": [["Sc", "2a", 0, 0, 0], ["Sc", "4f", "1/3", "2/3", 0.1601], ["Sb", "4f", "1/3", "2/3", 0.583], ["Te", "2b", 0, 0, 0.25]]}}, "values": {"formation_energy_eV_per_atom": -1.24, "energy_above_hull_meV_per_atom": 0, "cohesive_energy_eV_per_atom": 4.7, "band_gap_eV": 0.0, "states_at_fermi_level_per_eV_per_atom": 0.37, "unenhanced_sommerfeld_coefficient_mJ_per_K2_per_mol_of_atoms": 0.87, "density_g_per_cm3": 5.55, "volume_Å3_per_atom": 25.22, "magnetic_order": "none", "formation_energy_with_spin_orbit_eV_per_atom": -1.238, "band_gap_with_spin_orbit_eV": 0.0, "states_at_fermi_level_with_spin_orbit_per_eV_per_atom": 0.37, "dimensions_of_bonding": 3, "is_polar": false, "nearest_neighbours_Å": {"Sc–Sb": 2.87, "Sc–Te": 3.01}, "neighbours": {"Sc1": "6 Sb at 2.92 Å [octahedron]", "Sc2": "3 Sb at 2.87 Å, 3 Te at 3.01 Å and 1 Sc at 3.65 Å", "Sb": "6 Sc (3 at 2.87 and 3 at 2.92 Å) [octahedron]", "Te": "6 Sc at 3.01 Å [TeSc₆ trigonal prism]"}, "lowest_mixture_of_other_formulas": [{"formula": "Sc6Sb5Te", "space_group": "C2/m", "share_of_atoms": 0.5, "formation_energy_eV_per_atom": -1.189, "structure_is_from": "Alexandria"}, {"formula": "Sc2SbTe", "space_group": "P6_3/mmc", "share_of_atoms": 0.5, "formation_energy_eV_per_atom": -1.286, "structure_is_by_analogy": true}], "energy_above_that_mixture_meV_per_atom": -3}, "notes_on_the_results": {"notes": ["Through its 3 Te, Sc2 shares a face with 1 Sc, and corners with 12 Sc (Sc–Te–Sc 87 to 133°). That count leaves out Sb.", "An estimate puts this formula's other structure higher. It rests on a stored DFT result in VASP's r²SCAN, shifted by a fit to the scale of our DFT code's r²SCAN+rVV10. Only the shift depends on a structure that a learned potential relaxed. The nearest is in space group Immm, and is estimated to lie about 20 meV per atom higher.", "The relaxed crystal is itself among the listed phases, one built by analogy with a form of Sc₃P₂Te.", "No lower state came from starting with parallel spins. The first, coarse run had moments, which died in the relaxation."]}, "run_times": {"relaxation_and_ground_state": ["The learned potential PET-MAD, first guess at the structure, which DFT may not use (12 atoms): 15 s on 4 vCPUs (AMD EPYC).", "Our DFT code, r²SCAN+rVV10 single point, 4 runs (12 atoms): from 12 s (162 k-points, light settings) to 21 s (72 k-points, spin-polarised) on 4 vCPUs (AMD EPYC), summing to 63 s.", "Our DFT code, r²SCAN+rVV10 single point (12 atoms, 432 k-points): 9 s on 16 vCPUs (AMD EPYC).", "Our DFT code, r²SCAN+rVV10 relaxation, 2 runs (12 atoms, 162 k-points, spin-polarised, 5 steps): 17 to 19 s each on 16 vCPUs (AMD EPYC).", "Our DFT code, r²SCAN+rVV10 single point with band energies (12 atoms, 200 k-points, bands at 96 k-points): 16 s on 16 vCPUs (AMD EPYC).", "Our DFT code, r²SCAN+rVV10 single point with density of states (12 atoms, 98 k-points, 784-point k-mesh for the density of states): 9 s on 16 vCPUs (AMD EPYC).", "Our DFT code, r²SCAN+rVV10+SOC single point with density of states (12 atoms, 98 k-points, 784-point k-mesh for the density of states): 38 s on 16 vCPUs (AMD EPYC).", "Together these used 34 vCPU-minutes."]}}